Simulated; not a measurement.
{"formula": "Mg4MnS5", "space_group": "C2/m", "property": "relaxed structure and formation energy", "method": {"name": "r²SCAN", "program": "dft", "known_error": "On compounds other than oxides and halides in our tests, it missed measured formation enthalpies by 0.06 eV per atom and volumes by 1.6% on average. Its competing phases and elements may have used any of our builds. Put on one zero, their energies agreed within 0.13 meV per atom in nine of ten, but about one magnetic run in fifty ended in another state."}, "notes": ["A learned potential took the relaxation's first steps, and DFT finished it. No distortion of lower symmetry was looked for, except any that an order of spins or orbitals brings, so the crystal may be unstable against one.", "The hull is built from a list of measured and predicted phases of these elements, in the same method. Most of those were relaxed by a learned potential and then loosely by DFT, which in a few left the potential's cell as it was.", "In our tests the cohesive energies of 22 transition metals missed by 0.4 eV per atom on average, and a compound carries its elements' errors in proportion.", "A label such as Mg1 counts that element's sites, in the structure's order.", "The formation energy is relative to hcp Mg, antiferromagnetic δ-Mn (lower in r²SCAN than its usual form) and orthorhombic S₈.", "Our list of phases has no other structure of this formula, so none was compared.", "A non-collinear magnetic order, of which none was calculated, may be lower.", "Its gap is called direct or indirect in the zone of the magnetic cell, which is 4 times as large as the crystal's primitive cell and folds its bands.", "r²SCAN can choose the wrong magnetic order, or give one to a crystal that really has none."], "caution": "Some of these results are doubtful; see the notes after them.", "values": {"formation_energy_eV_per_atom": -1.55, "energy_above_hull_meV_per_atom": 15, "cohesive_energy_eV_per_atom": 4.03, "band_gap_eV": 2.59, "gap_is_direct": true, "least_direct_gap_eV": 2.59, "density_g_per_cm3": 2.95, "volume_Å3_per_atom": 17.6, "magnetic_order": "antiferromagnetic", "kind_of_order_is_decided_in_this_method": true, "net_moment_μB_per_formula_unit": 0.0, "dimensions_of_bonding": 3, "is_polar": false, "nearest_neighbours_Å": {"Mg–S": 2.6, "Mn–S": 2.6}, "neighbours": {"Mg1": "6 S (4 at 2.60 and 2 at 2.61 Å) [MgS₆ octahedron]", "Mg2": "6 S (5 at 2.60 and 1 at 2.61 Å) [MgS₆ octahedron]", "Mn": "6 S at 2.60 Å [MnS₆ octahedron]", "S1": "6 Mg at 2.60 Å", "S2": "5 Mg (4 at 2.60 and 1 at 2.61 Å) and 1 Mn at 2.60 Å", "S3": "4 Mg (2 at 2.60 and 2 at 2.61 Å) and 2 Mn at 2.60 Å"}, "shortest_distances_of_other_pairs_Å": {"Mg–Mg": 3.67, "Mg–Mn": 3.67, "Mn–Mn": 3.68}, "lowest_mixture_of_other_formulas": [{"formula": "MgS", "space_group": "Fm-3m", "share_of_atoms": 0.8, "formation_energy_eV_per_atom": -1.677, "structure_is_from": "the Materials Project"}, {"formula": "MnS", "space_group": "F-43m", "share_of_atoms": 0.2, "formation_energy_eV_per_atom": -1.12, "structure_is_from": "the Materials Project"}], "energy_above_that_mixture_meV_per_atom": 15}, "structure": {"cell": {"a": 12.201, "b": 3.679, "c": 9.012, "beta": 119.5}, "sites": [["Mg", "4i", 0.2004, 0, 0.7999], ["Mg", "4i", 0.4005, 0, 0.6008], ["Mn", "2a", 0, 0, 0], ["S", "2c", 0, 0, 0.5], ["S", "4i", 0.1999, 0, 0.3], ["S", "4i", 0.4, 0, 0.0999]], "relaxed_in": "r²SCAN", "before_relaxation": {"source": "a calculated one from the Alexandria database", "space_group": "C2/m", "cell": {"a": 12.237, "b": 3.692, "c": 9.041, "beta": 119.47}, "sites": [["Mg", "4i", 0.2004, 0, 0.8001], ["Mg", "4i", 0.4002, 0, 0.6006], ["Mn", "2a", 0, 0, 0], ["S", "2c", 0, 0, 0.5], ["S", "4i", 0.1996, 0, 0.2992], ["S", "4i", 0.4006, 0, 0.0991]]}}, "notes_on_the_results": {"notes": ["Through its 6 S, Mg1 shares edges with 9 Mg and 3 Mn, and corners with 4 Mg (Mg–S–Mg 180°) and 2 Mn. Through its 6 S, Mg2 shares edges with 10 Mg and 2 Mn, and corners with 5 Mg (Mg–S–Mg 180°) and 1 Mn. Through its 6 S, Mn shares edges with 10 Mg and 2 Mn, and corners with 6 Mg.", "The MnS in the mixture lies 45 meV per atom below its usual form, which is in space group Fm-3m (COD 9008675).", "The relaxed crystal is itself among the listed phases, one from Alexandria.", "Without a U, the gap in r²SCAN of a compound with moments on an open d shell can be several times too narrow."]}, "run_times": {"relaxation_and_ground_state": ["The learned potential PET-OMat, first guess at the structure, which DFT may not use (10 atoms): 7 s on 4 vCPUs (Intel Xeon).", "r²SCAN single point, 10 runs (spin-polarised): from 9 s (10 atoms, 54 k-points, light settings) to 14 s (10 atoms, 128 k-points, light settings) on 4 vCPUs (AMD EPYC), summing to 1.9 min.", "r²SCAN single point, 7 runs (spin-polarised): from 6 s (20 atoms, 30 k-points, light settings) to 38 s (40 atoms, 72 k-points) on 16 vCPUs (AMD EPYC), summing to 2.0 min.", "r²SCAN relaxation (10 atoms, 81 k-points, spin-polarised, 5 steps): 23 s on 16 vCPUs (Intel Xeon).", "r²SCAN single point with band energies, 3 runs (40 atoms, 72 k-points, spin-polarised): from 47 s (bands at 15 k-points) to 89 s (bands at 47 k-points) on 16 vCPUs (AMD EPYC), summing to 3.6 min.", "Together these used 1.8 vCPU-hours."]}}